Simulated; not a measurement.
{"formula": "PbFe(SeO4)2", "space_group": "C2/m", "property": "band gap", "method": {"name": "HSE06, without phonons or spin–orbit coupling, but for the values that name the coupling", "program": "dft", "known_error": "In our tests on 44 magnetic insulators of 3d metals, HSE06 missed the measured gap, mostly an edge of absorption, by 0.7 eV on average, and was usually too wide."}, "notes": ["Whether the gap is direct is judged in the zone of the magnetic cell, which is twice as large as the crystal's primitive cell and folds its bands.", "Excitations within a partly filled d shell can absorb light far below this gap.", "That is with the moments along c, and is only an estimate, since a magnet's band edges may be other states in the two methods.", "The remaining notes are on the crystal's structure and ground state.", "r²SCAN+U can choose the wrong magnetic order, or give one to a crystal that really has none."], "structure": {"cell": {"a": 8.346, "b": 5.61, "c": 7.545, "beta": 94.3}, "sites": [["Pb", "2a", 0, 0, 0], ["Fe", "2c", 0, 0, 0.5], ["Se", "4i", 0.3704, 0, 0.7185], ["O", "4i", 0.2432, 0, 0.5436], ["O", "4i", 0.2935, 0, 0.9127], ["O", "8j", 0.016, 0.257, 0.2872]], "relaxed_in": "r²SCAN+U (U = 2.5 eV on Fe)", "starting_structure": "a calculated one, made by putting other elements into a structure from the Materials Project or the Crystallography Open Database and relaxing it with the learned potential PET-OMat"}, "values": {"band_gap_eV": 2.87, "gap_type": "indirect", "least_direct_gap_eV": 2.94, "band_gap_with_spin_orbit_eV": 2.67, "sizes_of_the_largest_moments_within_atomic_spheres_μB": {"Fe": 3.45}}, "ground_state": {"method": "r²SCAN+U", "program": "dft", "energy_above_hull_meV_per_atom": 54, "band_gap_eV": 2.28, "band_gap_with_spin_orbit_eV": 2.08, "magnetic_order": "antiferromagnetic"}, "notes_on_the_results": {"notes": ["The gap with spin–orbit coupling is HSE06's, less the 0.20 eV that the coupling takes from the gap in r²SCAN+U on this structure."]}, "run_times": {"this_property": ["HSE06 single point with band energies (24 atoms, 24 k-points, bands at 8 k-points, spin-polarised): 4.0 min on 16 vCPUs (Intel Xeon)."]}}